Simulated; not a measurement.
{"formula": "LaScAgZn", "space_group": "F-43m", "property": "optical response and colour of a metal", "method": {"name": "r²SCAN", "program": "dft", "known_error": "In our tests on 21 metals, its reflectance near 633 nm missed the measured one by 4 percentage points in the median, but by 19 to 28 in copper, TiN and AuAl₂, and in an earlier test by 38 in VN."}, "notes": ["The spectrum is that of independent particles, without local fields or spin–orbit coupling. The free electrons' damping isn't calculated, but taken as 0.1 eV. The transitions between bands are smeared by 0.1 eV, and their lifetimes, which would smooth peaks and dips, are left out.", "A reflectance is a flat surface's at normal incidence, and the colour is that of its mirror reflection in daylight. They and ε are means over polarisations. The film is free-standing and has that mean ε, and the sunlight is AM1.5G. The sphere is far smaller than the wavelength, and a value for a range is a mean over photon energy. The dip is the lowest clear local minimum from 390 to 750 nm, and its place is only rough.", "r²SCAN puts the filled d bands of Ag too high, so any transitions from them begin too low, in a true metal by some tenths of an eV. r²SCAN misplaces the f levels of La, so the transitions from or to them are unreliable.", "The lowest plasmon is taken as the first energy at which ε₁ rises through zero with an ε₂ under 2, or under 5 if that zero is sharp. The strongest peak of energy loss can lie far higher."], "structure": {"cell": {"a": 7.221}, "sites": [["La", "4a", 0, 0, 0], ["Sc", "4b", 0.5, 0.5, 0.5], ["Ag", "4c", 0.25, 0.25, 0.25], ["Zn", "4d", 0.75, 0.75, 0.75]], "relaxed_in": "r²SCAN", "starting_structure": "a calculated one from the Alexandria database"}, "values": {"unscreened_plasma_energy_of_free_electrons_eV": 3.77, "lowest_plasmon_eV": 4.78, "interband_onset_eV": null, "width_of_clear_window_above_plasmon_eV": 0.0, "reflectance_percent": {"450 nm": 43, "550 nm": 38, "633 nm": 51, "650 nm": 55}, "permittivity_at_633_nm": {"ε1": -3.7, "ε2": 8.1}, "dip_in_reflectance": {"wavelength_nm": 510, "reflectance_percent": 33}, "interband_ε2": {"0.5 eV": 79, "0.75 eV": 44, "1 eV": 29, "1.25 eV": 24, "1.5 eV": 18, "2 eV": 7.6, "3 eV": 13, "5 eV": 3.5}, "plasmonic_quality_−ε1/ε2_at_633_nm": 0.46, "colour_CIELAB": {"L*": 69, "a*": 13, "b*": -4, "C*": 13}, "sunlight_absorbed_by_an_opaque_piece_percent": 43, "daylight_through_a_10_nm_film_percent": 46, "absorption_of_a_small_sphere_in_water_um2_per_um3": {"400 to 700 nm": 21, "700 to 1350 nm": 6.6}, "mean_interband_ε2_from_800_to_2500_nm": 35}, "ground_state": {"method": "r²SCAN", "program": "dft", "energy_above_hull_meV_per_atom": 105, "magnetic_order": "none"}, "notes_on_the_results": {"notes": ["The mean ε₁ first rises through zero at 2.18 eV, but with an ε₂ of 8.3 that is too damped to count as a plasmon. The lowest zero that is sharp, or has little loss, is the plasmon at 4.78 eV.", "Up to 8 eV, the mean ε₂ of the transitions between bands has local peaks of 15 at 2.9 eV and 8.0 at 5.4 eV. It is already over 1 at 0.3 eV, the lowest energy that is looked at, so no onset is given. It is over 1 at the plasmon, so no clear window, in which it would stay under 1, opens there.", "Between 0.5 and 5 eV, a small sphere of it in water absorbs with its most prominent peak at 4.62 eV, where its cross-section for each volume is 96 μm² per μm³ and ε is −1.3 + 3.9i. The sphere's plasmon needs ε₁ near −3.5 and a small ε₂."]}, "run_times": {"this_property": ["r²SCAN single point with independent-particle optics (4 atoms, 9×9×9 k-mesh, 71 bands, k·p interpolation between the k-points): 45 s on 4 vCPUs (Intel Xeon)."]}}